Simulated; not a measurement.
{"formula": "CuNbO3", "space_group": "P2_1/c", "property": "second-order optical susceptibility", "method": {"name": "the symmetry of the structure as r²SCAN relaxed it, within 0.03 Å", "program": "dft", "known_error": "It is exact for that structure, but the relaxation can lose a weak distortion, and can't find one that the starting structure's symmetry forbids."}, "notes": ["The remaining notes are on the crystal's structure and ground state.", "A real form can lie above another if it is made at high pressure or temperature. DFT can also misrank two forms, as r²SCAN puts rutile above anatase, and hcp Co above bcc.", "r²SCAN binds monovalent Cu in oxides too weakly against divalent Cu and the metal, by about 0.1 eV for each Cu atom in our test against measurement. So it makes Cu₂O unstable against CuO and Cu, though the real one is stable.", "r²SCAN puts Cu's and Ag's filled d levels too high, so such a compound's gap is typically 0.8 to 1.5 eV too narrow, and can close."], "caution": "The crystal's structure or ground state is in some doubt; see the notes after the results.", "structure": {"cell": {"a": 5.65, "b": 5.115, "c": 7.685, "beta": 95.35}, "sites": [["Cu", "4e", 0.2403, 0.2303, 0.0025], ["Nb", "4e", 0.2584, 0.732, 0.2815], ["O", "4e", 0.0527, 0.0646, 0.8079], ["O", "4e", 0.247, 0.6215, 0.0056], ["O", "4e", 0.437, 0.0549, 0.1917]], "relaxed_in": "r²SCAN", "starting_structure": "a measured one from the Crystallography Open Database"}, "values": {"powder_d_pm_per_V": 0.0, "largest_d_with_pump_and_harmonic_polarised_alike_pm_per_V": 0.0}, "ground_state": {"method": "r²SCAN", "program": "dft", "energy_above_hull_meV_per_atom": 73, "magnetic_order": "none"}, "notes_on_the_results": {"notes": ["It is zero, since the crystal has an inversion centre.", "The remaining notes are on the crystal's structure and ground state.", "The crystal's relaxation began in space group Pc with 20 atoms in the primitive cell, and ended within 0.03 Å of the higher symmetry of space group P2_1/c.", "Another structure of this formula, a measured one (COD 1530352) in space group C2/m, lies 41 meV per atom below the crystal."]}}